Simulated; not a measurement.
{"fragment": "SiOC(CH3)(CHC(CH3)(O))", "formula": "SiC5H7O2", "face": "Ir(100)", "about": "Part of a network of reactions for the thermal atomic layer deposition of Ir on itself. The slab was cut from the crystal at rev-vdW-DF2's lattice (a = 3.859 Å), and is 7.7 Å thick, with its lowest 60% of atoms held. In rev-vdW-DF2 its surface energy is 22% above that of the lowest face that was tried, (111). In rev-vdW-DF2's tests of this slab with Cl, CO and an adatom, a finer k-mesh than the energies' moved an energy of adsorption by up to 0.009 eV (0.5%), a wider cell (where the site was the same) by 0.02 eV (0.9%), and more held layers by 0.06 eV (3.3%), where the percentages are of those energies' mean size. This face is as it was cut. A real clean Ir(100) takes on a denser, nearly hexagonal top layer, which many adsorbates undo, and which wasn't calculated.", "method": "Plane-wave PAW DFT. rev-vdW-DF2 made the structures and vibrations, from starts that learned potentials proposed, and r²SCAN+rVV10, optB88-vdW and RPBE are single points on those structures. optB88-vdW is close kin to rev-vdW-DF2, so their agreement shows little, and RPBE has no dispersion, so it binds large fragments too weakly. A star marks what is adsorbed. Each fragment is alone in its cell on a clean face, where a film that grows is crowded and rough. Energies are electronic, with no zero-point energy unless they say so. The slab is Ir80, with its lowest 48 atoms held, in a cell of 1.19 nm² by 27.5 Å, with a dipole correction. Its k-mesh is 2×2 shifted for structures and 3×3 shifted for energies, which are extrapolated from a Gaussian smearing of 0.2 eV. Each energy had a search for lower electronic states. rev-vdW-DF2's also tested for a magnet, and the other methods have spin only where it found one. Free molecules and solids were relaxed in rev-vdW-DF2 too, in cells and meshes of their own, and each method has one cutoff for them and the slab. Atoms count as bonded within 1.22 times the sum of their covalent radii plus 0.1 Å, and hollows of different stacking aren't told apart. Wavenumbers are with the slab held still, so by the reduced mass the stretch of a bond to one of its atoms is too low, by up to about half where that atom is much the lighter.", "search": "The learned potential PET-MAD relaxed 112 starts, which were made by docking it at random sites. It then tried 96 changes to the lowest. Another learned potential relaxed 144 more starts. DFT relaxed 5 of the proposed structures.", "known_errors": ["Against 9 binding energies of H, O and small molecules on Ru, Rh and Ir, derived from measurements, the mean absolute error was 0.33 eV (29% of the mean size) in rev-vdW-DF2, 0.49 (43%) in r²SCAN+rVV10, 0.33 (29%) in optB88-vdW and 0.29 (25%) in RPBE. In rev-vdW-DF2, all of them were too strong. RPBE's error is mostly that of NH₃ and two alkanes, which it binds too weakly or not at all. In rev-vdW-DF2, 7 differences between them of over 0.2 eV (0.61 on average) were 25% off, and 100% had the right sign. So rev-vdW-DF2 missed our pass mark (0.2 eV and 25%, with differences under 50% off and 85% right in sign). Trends between faces are barely tested. No measured case had a halogen, a precursor or a large ligand, or was on Mo or a compound.", "A random 75 early fragments were searched again, about three times as hard and from another seed. In rev-vdW-DF2 that found a state over 0.1 eV lower (3% of a mean formation energy) in 6 of them, by at most 0.8 eV. The larger ones among them had had about 50 to 65 starts on PET-MAD, where later ones have 112."], "first_starts_that_became_something_else_on_PET-MAD": {"cyclo[C(CH3)(CHC(CH3)(O))OSi]*": 66, "acac* + Si*": 15, "cyclo[C(CH3)CHC(CH3)OSiO]*": 5, "SiOC(CC(CH3)(O))(CH3)* + H*": 1, "others": 3}, "formation_energy_eV": {"reaction": "5 CH4(g) + 2 H2O(g) + SiH4(g) → SiOC(CH3)(CHC(CH3)(O))* + 10.5 H2(g)", "rev-vdW-DF2": 1.37, "r²SCAN+rVV10": 1.53, "optB88-vdW": 1.47, "RPBE": 4.03, "range": "2.66 eV, 127% of their mean size (0.16 eV without RPBE)", "signs": "agree"}, "in_rev-vdW-DF2": {"bonded": "C to 1 Ir (×2); O to 1 Ir; Si to 4 Ir", "bonds_to_the_slab_Å": {"C5–Ir(s)": [2.17], "O6–Ir(s)": [2.01], "C7–Ir(s)": [2.12], "Si15–Ir(s)": [2.38, 2.38, 2.4, 2.4]}, "own_bonds_Å": {"C1–C5": 1.52, "C5–O6": 1.38, "C5–C7": 1.56, "C7–C9": 1.46, "C9–C10": 1.49, "C9–O14": 1.3, "O14–Si15": 1.77}, "bader_charge_e": 0.63, "bader_charges_e": {"C1": 0.03, "C5": 0.47, "O6": -0.95, "C7": -0.15, "C9": 0.7, "C10": 0.03, "O14": -1.29, "Si15": 1.5}, "work_function_eV": {"clean": 5.81, "with_it": 4.52}, "d_band_centre_of_the_bonded_atoms_when_clean_eV": -2.02, "largest_move_of_a_slab_atom_Å": 0.14, "wavenumbers_cm-1": "47 120 123 150 171 206 220 245 269 293 312 327 347 381 438 458 532 572 590 655 768 788 861 907 967 994 1005 1058 1088 1127 1252 1330 1341 1344 1402 1412 1429 1435 2563 2921 2940 2986 3003 3012 3067", "poses_and_their_eV_above_it_on_the_structures_mesh": [["C to 1 Ir (×2); O to 1 Ir; Si to 4 Ir", 0.0], ["C to 1 Ir (×2); O to 1 Ir; Si to 4 Ir", 0.02], ["C to 1 Ir (×2); O to 2 Ir; Si to 4 Ir", 0.08], ["C to 1 Ir; O to 2 Ir; Si to 4 Ir", 0.08], ["O to 1 Ir; Si to 4 Ir", 0.18]], "structure_Å": "C1 0.00 0.00 3.02; H2 1.05 -0.05 2.71; H3 -0.30 1.06 3.07; H4 -0.07 -0.45 4.02; C5 -0.85 -0.77 2.03; O6 -0.51 -2.11 2.00; C7 -2.40 -0.57 2.06; H8 -2.82 -1.63 2.11; C9 -3.03 0.09 3.20; C10 -2.70 -0.23 4.61; H11 -2.14 0.60 5.07; H12 -3.63 -0.35 5.18; H13 -2.10 -1.14 4.69; O14 -4.01 0.94 3.05; Si15 -4.50 1.36 1.40; Ir(s) -0.42 -0.02 0.03; Ir(s) -0.41 -2.76 0.09; Ir(s) -3.09 -0.06 0.13; Ir(s) -5.90 2.75 0.07; Ir(s) -5.90 -0.04 0.05; Ir(s) -3.11 2.76 0.04"}, "run_times": ["a search for a fragment's poses with the learned potential PET-MAD (95 atoms): 914 s on 16 vCPUs (Intel Xeon).", "relaxations with a learned potential, and not DFT (95 atoms): 31 s on one shared H100.", "rev-vdW-DF2 relaxation of a slab, 6 runs (80 to 95 atoms): 58 to 590 s each on 16 vCPUs (AMD EPYC, Intel Xeon).", "rev-vdW-DF2 single point on a slab, with a search for lower electronic states, 4 runs (80 to 95 atoms): 70 to 1,269 s each on 16 vCPUs (AMD EPYC, Intel Xeon).", "r²SCAN+rVV10 single point on a slab, with a search for lower electronic states, 2 runs (80 to 95 atoms): 261 to 811 s each on 16 vCPUs (AMD EPYC, Intel Xeon).", "optB88-vdW single point on a slab, with a search for lower electronic states, 2 runs (80 to 95 atoms): 65 to 88 s each on 16 vCPUs (AMD EPYC).", "RPBE single point on a slab, with a search for lower electronic states, 2 runs (80 to 95 atoms): 49 to 62 s each on 16 vCPUs (AMD EPYC).", "rev-vdW-DF2 force constants of an adsorbate by finite differences in the DFT code, 3 runs (95 atoms): 971 to 2,335 s each on 16 vCPUs (AMD EPYC, Intel Xeon)."]}